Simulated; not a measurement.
{"formula": "YbSi3", "space_group": "I4/mmm", "property": "optical response and colour of a metal", "method": {"name": "r²SCAN", "program": "dft", "known_error": "In our tests on 21 metals, its reflectance near 633 nm missed the measured one by 4 percentage points in the median, but by 19 to 28 in copper, TiN and AuAl₂, and in an earlier test by 38 in VN."}, "notes": ["The spectrum is that of independent particles, without local fields or spin–orbit coupling. The free electrons' damping isn't calculated, but taken as 0.1 eV. The transitions between bands are smeared by 0.1 eV, and their lifetimes, which would smooth peaks and dips, are left out.", "A reflectance is a flat surface's at normal incidence, and the colour is that of its mirror reflection in daylight. They and ε are means over polarisations. The film is free-standing and has that mean ε, and the sunlight is AM1.5G. The sphere is far smaller than the wavelength, and a value for a range is a mean over photon energy.", "Correlation, which makes the electrons of a narrow f band heavier, is left out, so the real plasma energies are probably lower. r²SCAN misplaces the f levels of Yb, so the transitions from or to them are unreliable.", "The lowest plasmon is taken as the first energy at which ε₁ rises through zero with an ε₂ under 2, or under 5 if that zero is sharp. The strongest peak of energy loss can lie far higher. Over 8 eV ε₁ often grazes zero, so the plasmon can be many eV wide, and another zero could have counted. Its energy hasn't been tested against measurement.", "The remaining notes are on the crystal's structure and ground state.", "r²SCAN binds trivalent Yb too weakly, by about 0.6 eV for each Yb atom beyond its usual error, and divalent YbCl₂ by 0.4, in our tests against measurement. It also puts Yb's filled 4f levels too high, which narrows the gap of a compound of divalent Yb or closes it."], "structure": {"cell": {"a": 7.143, "c": 10.67}, "sites": [["Yb", "4d", 0, 0.5, 0.25], ["Yb", "4e", 0, 0, 0.1708], ["Si", "8i", 0.3283, 0, 0], ["Si", "16m", 0.1863, 0.1863, 0.3864]], "relaxed_in": "r²SCAN", "starting_structure": "a measured one from the Crystallography Open Database"}, "values": {"unscreened_plasma_energy_of_free_electrons_eV": 3.42, "least_unscreened_plasma_energy_over_polarisations_eV": 3.24, "polarisation_of_plasmon_and_onset": "none, as they are those of the mean ε", "lowest_plasmon_eV": 17.22, "interband_onset_eV": null, "reflectance_percent": {"450 nm": 59, "550 nm": 63, "633 nm": 63, "650 nm": 63}, "permittivity_at_633_nm": {"ε1": -2.6, "ε2": 33}, "interband_ε2": {"0.5 eV": 70, "0.75 eV": 56, "1 eV": 58, "1.25 eV": 53, "1.5 eV": 38, "2 eV": 32, "3 eV": 22, "5 eV": 9.3}, "plasmonic_quality_−ε1/ε2_at_633_nm": 0.08, "colour_CIELAB": {"L*": 83, "a*": -1, "b*": 2, "C*": 2}, "sunlight_absorbed_by_an_opaque_piece_percent": 36, "daylight_through_a_10_nm_film_percent": 13, "width_of_hyperbolic_range_eV": 0.0, "absorption_of_a_small_sphere_in_water_um2_per_um3": {"400 to 700 nm": 9.7, "700 to 1350 nm": 3.2}, "mean_interband_ε2_from_800_to_2500_nm": 54}, "ground_state": {"method": "r²SCAN", "program": "dft", "energy_above_hull_meV_per_atom": 111, "magnetic_order": "none"}, "notes_on_the_results": {"notes": ["The free electrons' plasma energy is 3.42 eV (3.5 across c and 3.2 along c). The mean ε₁ first rises through zero at 0.64 eV, but with an ε₂ of 64 that is too damped to count as a plasmon. The lowest zero that is sharp, or has little loss, is the plasmon at 17.22 eV.", "The mean ε₂ of the transitions between bands is already over 1 at 0.3 eV, the lowest energy that is looked at, so no onset is given. A clear window, in which it stays under 1 just above the plasmon, is looked for only where the plasmon lies under 5 eV.", "At 633 nm, by axis, ε is −5.4 + 36i across c and 3.1 + 28i along c. Depending on the polarisation, it reflects 65% across c and 57% along c, a contrast of 8 points.", "The absorption of a small sphere of it in water has no strong, clear peak between 0.5 and 5 eV, but rises to 47 μm² per μm³ by 5 eV. The sphere's plasmon needs ε₁ near −3.5 and a small ε₂.", "From 1.19 eV to 2.24 eV, ε₁ is negative for one polarisation and positive for another, and that is the widest of several such stretches. But to count as hyperbolic it has to be larger in size than ε₂ in both, and no such range is 0.05 eV wide. Within that stretch it comes nearest at 1.44 eV, where ε is −7.4 + 45i across c and 5.5 + 33i along c.", "The remaining notes are on the crystal's structure and ground state.", "Spin–orbit coupling takes the ground state's density of states at the Fermi level from 0.56 to 0.67 per eV per atom."]}, "run_times": {"this_property": ["r²SCAN single point with independent-particle optics (16 atoms, 6×6×6 k-mesh, 101 empty bands): 27 min on 4 vCPUs (AMD EPYC)."]}}